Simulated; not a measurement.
{"formula": "CdIn2GeAs4", "space_group": "I-42m", "property": "point defect", "of": {"defect": "In on Cd's site"}, "method": {"name": "HSE06 supercell at one k-point, with the atoms held where r²SCAN+rVV10 left them after a search in PBEsol, and corrected for its size", "program": "VASP 6.6.1, with our DFT code for the band gap and the permittivities, and pydefect 0.10.1 for the correction", "known_error": "This sort of defect wasn't checked systematically, but donors' levels deeper than 0.1 eV were 0.3 eV from measured ones on average, and anion vacancies' 0.5 eV."}, "notes": ["Charges from +1 to −1 were calculated, in a supercell of 48 atoms whose images lie 11.2 Å apart. There, at one mean-value k-point, away from Γ, VASP relaxed seven defect structures with PBEsol, and then, with r²SCAN+rVV10, the best at each charge that the defect held. A relaxation stops, often at its first step in the second functional, once it is predicted to gain under 4 meV more in the first or 8 meV in the second, and that gain is counted. One that runs out of steps may have up to 50 meV left. The size correction (after Kumagai and Oba) uses a static permittivity of 15.4 to 15.5 by axis, from our DFT code's perturbation theory with r²SCAN. That functional gives this crystal a direct gap of only 0.16 eV, so the permittivity is a rough one, from a coarse k-mesh that avoids the points of high symmetry.", "A shallow level's depth isn't the hybrid's own, since the model takes its mass and permittivity from the study in r²SCAN."], "caution": "Some of these results are doubtful; see the notes after them.", "values": {"host_band_gap_eV": 0.47, "stable_charges": [1, 0], "transition_levels": [{"charges": "+1/0", "above_valence_band_eV": 0.47, "below_conduction_band_eV": 0.0, "kind": "shallow donor"}]}, "structure": {"cell": {"a": 6.024, "c": 11.69}, "sites": [["Cd", "2a", 0, 0, 0], ["In", "4d", 0, 0.5, 0.25], ["Ge", "2b", 0, 0, 0.5], ["As", "8i", 0.235, 0.235, 0.3811]], "relaxed_in": "r²SCAN+rVV10", "starting_structure": "a calculated one from the Alexandria database"}, "ground_state": {"method": "r²SCAN+rVV10", "program": "our DFT code", "energy_above_hull_meV_per_atom": 6, "magnetic_order": "none"}, "notes_on_the_results": {"notes": ["VASP then ran HSE06 on two of the defect's structures and on the perfect cell, with the atoms held. Those are the states that were stable in r²SCAN or might become so, and the hybrid hasn't tested any other charge. The valence-band top is the perfect cell's highest level, moved by r²SCAN's step from its k-point to the true top, and the gap of 0.5 eV is HSE06's by our DFT code.", "As the Fermi level rises through the gap, the defect's charge goes from +1 to 0. (+1/0) is shallow: no deeper state of its electron was found, and a hydrogen-like model with a calculated band mass of 0.051 free-electron masses binds it by under 0.01 eV. No negative state was found to be stable in the gap.", "Counting from the valence-band top, the study from r²SCAN+rVV10's energies, in the same gap, has (+1/0) shallow, under 0.01 eV from the conduction-band bottom by a hydrogen-like model.", "At a charge of +1, it has 4 As at 2.66 Å, where Cd had 4 As at 2.65 Å.", "At a charge of −1 the extra electrons spread widely from each of the search's usual starting structures that settled in PBEsol, whose conduction band lies too low. So three distorted starting structures were relaxed again at a k-point where that band lies 0.34 eV higher. The lowest structure that kept those electrons localised wasn't the best at that charge back at the usual k-point. A DX centre isn't ruled out.", "With so narrow a gap in r²SCAN the bands are far from parabolic, so the band mass is rough, and so is a shallow level's depth. Only the nearest neighbours are listed, so longer bonds may be left out.", "The remaining notes are on the crystal's structure and ground state.", "In r²SCAN+rVV10, a gap as narrow as this crystal's is often half the real one, or less."]}, "run_times": {"this_property": ["Our DFT code, r²SCAN single point, 2 runs (8 atoms): 11 s (75 k-points) and 14 s (200 k-points) on 4 vCPUs (AMD EPYC).", "Our DFT code, r²SCAN single point with band energies, 5 runs (8 atoms, 5×5×5 k-mesh): from 8 s (bands at 4 k-points) to 22 s (bands at 70 k-points) on 4 vCPUs (AMD EPYC), summing to 64 s.", "Our DFT code, HSE06 single point (8 atoms, 75 k-points): 41 s on 16 vCPUs (AMD EPYC).", "Our DFT code, HSE06 single point with band energies (8 atoms, 75 k-points, bands at 3 k-points): 69 s on 16 vCPUs (AMD EPYC).", "Our DFT code, r²SCAN DFPT permittivity and Born charges with their ground state (8 atoms, 75 k-points): 11 min on 4 vCPUs (AMD EPYC).", "Our DFT code, r²SCAN DFPT Γ-point phonons with their ground state (8 atoms, 75 k-points): 10 min on 16 vCPUs (AMD EPYC).", "pydefect, finite-size charge corrections, 9 runs: 2 to 3 s each on 4 vCPUs, summing to 20 s.", "Its runs, timed or not, include those on the perfect crystal, and the semilocal search for the defect's structures."]}}